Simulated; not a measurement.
{"formula": "Mg6CrVO8", "space_group": "P4/mmm", "property": "altermagnetism and spin splitting", "method": {"name": "r²SCAN+U (U = 1 eV on Cr and 1 eV on V)", "program": "dft", "known_error": "Its classing of a given order agreed with a second analysis for all 137 antiferromagnets in our tests, so it is as sure as the calculated order and structure."}, "notes": ["The remaining notes are on the crystal's structure and ground state.", "r²SCAN+U can choose the wrong magnetic order, or give one to a crystal that really has none."], "caution": "The crystal's structure or ground state is in some doubt; see the notes after the results.", "values": {"is_altermagnet": false, "largest_spin_moment_within_a_sphere_μB": 3.18}, "structure": {"cell": {"a": 4.27, "c": 8.428}, "sites": [["Mg", "1a", 0, 0, 0], ["Mg", "1b", 0, 0, 0.5], ["Mg", "4i", 0, 0.5, 0.2488], ["Cr", "1c", 0.5, 0.5, 0], ["V", "1d", 0.5, 0.5, 0.5], ["O", "2e", 0, 0.5, 0.5], ["O", "2f", 0, 0.5, 0], ["O", "2g", 0, 0, 0.2503], ["O", "2h", 0.5, 0.5, 0.2474]], "relaxed_in": "r²SCAN+U (U = 1 eV on Cr and 1 eV on V)", "starting_structure": "a calculated one from the Materials Project"}, "ground_state": {"method": "r²SCAN+U", "program": "dft", "energy_above_hull_meV_per_atom": 89, "magnetic_order": "antiferromagnetic"}, "notes_on_the_results": {"notes": ["In the calculated order, spins are opposed in half of the Cr–V pairs at 4.21 Å and in none of the Cr–Cr pairs at 4.27 Å. The real crystal's pattern can be another.", "It isn't an altermagnet, since a translation takes one spin's atoms to the other's, which makes the two spins' bands the same at every k-point. None of the orders that were searched is one.", "The remaining notes are on the crystal's structure and ground state.", "Another structure of this formula, one from the Materials Project in space group P4/mmm too but with its atoms arranged differently, lies 9 meV per atom below the crystal.", "The lowest calculated mixture of competing phases rests on the fitted energy of Cr, with which that metal's compounds are usually off by 0.1 eV for each of its atoms, and seldom by over 0.3. Alloys and other metal-rich compounds of Cr are left out in r²SCAN+U, and one of them might lower the mixture.", "The crystal comes out as a metal with its U, which suits insulators: a U favours moments, and an order of charges or orbitals that would open a gap can be missed."]}}